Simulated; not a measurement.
{"material": "amorphous SiO₂/largely crystalline HfO₂ with an oxide layer of 50% Al and 50% Ca", "family": "dipole layers between amorphous silica and largely crystalline hafnia", "design": {"dopant": "Ca", "codopant": "Al", "share": 50}, "added_cations_1e14_per_cm2": {"Al": 3.63, "Ca": 3.63}, "method": "Learned potentials made this structure. NEP89 quenched the two films, and PET-MAD relaxed them, and then, with every mass set to 25 u, melted the middle of the stack at 5000 K, held it at 3200 K for 4.5 ps, cooled it to 1400 K in 9 ps and then to 100 K, and relaxed it. r²SCAN at 500 eV (PAW, Γ point, dipole correction) then relaxed it for up to 12 steps, towards 0.12 eV/Å. Atoms tagged 0 stayed where the potentials put them, and those tagged 2 moved as one body. The undoped stacks' and crystalline oxides' values were calculated beforehand in the DFT code, with the same PAW files. A threshold shift is the vacuum step of a blank, which is the same stack with a layer of HfO₂, less this stack's.", "check_against_measurements": "This method missed its check: for six elements, differences between mean shifts were 0.32 V off, where 0.25 was allowed and predicting no change gives 0.44. That supports a large change's direction, and not its size. The other quantities are unchecked. Measured with Al alone, in other stacks: +40 mV for each 10¹⁴/cm² (Suarez-Segovia et al., IEEE Electron Device Letters), and +0.12 V for 0.56 nm of its oxide (Zheng et al., IEEE Transactions on Electron Devices, 2022). No measured shift was compared for Ca.", "limits": "There is no silicon channel, gate metal or fixed charge, and the layer was put at the interface by hand. The potentials have no explicit long-range electrostatics. PET-MAD's energies favour large dipoles more than r²SCAN's do, so it probably exaggerates differences between layers. The slab's free faces can set its gap. The melt's height is fixed by an assumed volume for each oxide, which the added thickness mostly repeats.", "note": "This is one small glass. Its step scatters from glass to glass by 0.6 to 1.2 V, depending on the layer, so only the mean of many is a prediction. A state's shares are as the DFT code divides it among the atoms, and another division would give other shares.", "zero_of_the_shifts": "The blank only adds HfO₂ to HfO₂, which should shift nothing, yet its vacuum step lies 0.26 ± 0.05 V from that of the stack with no layer, for an unknown cause. So the zero of these shifts is unsure by about that much, and those from the blank were mostly more negative than the measured ones.", "threshold_shift_of_all_cells_V": {"mean": -0.407, "standard_error": 0.08, "cells": 128, "mean_from_the_stack_with_no_layer": -0.143}, "r2SCAN": {"vacuum_step_hafnia_less_silica_eV": -1.409, "slab_gap_eV": 3.993, "highest_filled_state_shares": {"O": 0.94, "Si": 0.0, "Hf": 0.05, "Ca": 0.0, "Al": 0.0}, "lowest_empty_state_shares": {"O": 0.41, "Si": 0.0, "Hf": 0.58, "Ca": 0.01, "Al": 0.0}, "threshold_shift_V": 0.675, "largest_force_left_eV_per_angstrom": 0.103, "dopants": {"Al": {"effective_coordination_number": 4.11, "oxygen_bond_angstrom": 1.799, "share_of_its_oxygens_on_Si": 0.47, "share_of_its_oxygens_on_Hf": 0.6}, "Ca": {"effective_coordination_number": 4.56, "oxygen_bond_angstrom": 2.331, "share_of_its_oxygens_on_Si": 0.59, "share_of_its_oxygens_on_Hf": 0.53}}, "Si_O_Si_bridges": 41, "oxygens_on_one_Si": 14, "O_O_bonds": 0}, "structure_from_the_learned_potentials": {"cell_angstrom": [10.5, 10.5, 29.0], "elements": "O O Si O O O O O O O Si O O O Si Si O O Si Si O O Si Si O O Si O Si Si O Si Si Si Si Si O Si Si O Si O Si O O O O O Si O O O O O O Si O O O O O O O Si O O Si O O O O O O Hf Hf Hf O O O Hf O O O O O Hf O O O Hf Hf Hf O O O Hf O O O O O Hf O O O O O O O Hf O O O O Hf O Hf O O Hf Hf O O O Hf O O O O O Hf O Hf Hf Hf Hf O Hf O O O Hf O Hf O Ca Al O O Al O Ca Al O O O Ca O O Al O Ca", "tags": "101000101101001011110110100000111000111111111010111100001000001000010111221122212111221111121222212112122121221211111212211122222221111211122221111111111111111111", "positions_angstrom": [[8.853, 9.127, 10.245], [10.096, 2.97, 6.332], [3.364, 0.715, 12.34], [10.276, 7.886, 8.455], [8.275, 9.634, 7.811], [0.673, 5.413, 7.573], [7.666, 5.738, 11.217], [6.567, 9.819, 5.666], [1.021, 6.204, 10.0], [7.318, 1.679, 13.92], [7.968, 6.648, 6.68], [9.865, 1.875, 17.889], [10.433, 0.871, 7.876], [6.603, 4.826, 8.673], [5.186, 7.152, 13.732], [10.237, 1.318, 6.321], [5.752, 0.354, 15.577], [10.085, 10.35, 12.315], [9.852, 10.363, 10.69], [2.165, 5.515, 10.904], [8.426, 7.992, 5.825], [3.501, 2.041, 11.361], [4.009, 2.657, 15.972], [3.906, 7.888, 8.23], [5.209, 2.855, 14.822], [9.047, 0.356, 5.697], [1.273, 0.52, 8.707], [5.052, 3.951, 6.851], [8.095, 9.594, 6.198], [8.754, 8.41, 8.763], [3.918, 6.184, 14.078], [3.87, 8.245, 11.277], [3.127, 2.716, 9.912], [2.573, 0.771, 6.167], [4.541, 2.48, 7.302], [5.128, 10.182, 6.332], [3.259, 9.71, 11.723], [0.362, 0.739, 13.474], [7.858, 5.786, 12.822], [6.373, 5.974, 13.567], [6.758, 4.592, 10.318], [5.072, 8.008, 12.361], [5.794, 1.348, 14.346], [2.838, 4.311, 10.015], [1.879, 4.748, 12.311], [2.347, 10.496, 7.603], [4.758, 0.851, 13.172], [4.578, 6.407, 8.082], [9.272, 2.982, 10.196], [10.225, 3.615, 11.322], [5.408, 4.432, 11.124], [9.356, 1.341, 10.284], [7.896, 7.128, 8.25], [5.435, 1.147, 7.014], [3.135, 2.264, 6.506], [9.962, 4.317, 7.294], [8.909, 6.79, 13.545], [4.354, 2.448, 8.908], [2.32, 7.533, 7.992], [6.473, 6.124, 6.323], [8.878, 5.3, 6.57], [1.109, 0.936, 5.486], [4.23, 8.46, 9.718], [0.96, 6.769, 8.467], [9.624, 3.639, 8.74], [4.681, 8.892, 7.217], [5.628, 5.337, 7.474], [1.837, 1.906, 9.359], [3.78, 10.468, 5.408], [1.909, 1.005, 13.028], [4.658, 2.664, 17.525], [0.802, 10.088, 9.944], [5.745, 5.666, 21.582], [7.0, 2.164, 23.163], [8.598, 0.139, 18.276], [8.648, 3.531, 18.086], [8.468, 5.668, 21.768], [5.746, 2.164, 21.581], [5.708, 0.415, 23.538], [3.04, 4.031, 18.248], [5.706, 7.42, 23.537], [2.268, 9.296, 17.962], [9.729, 3.832, 19.815], [0.63, 4.612, 14.536], [0.453, 3.916, 23.53], [9.584, 7.416, 22.056], [3.314, 7.312, 16.267], [6.934, 3.994, 19.111], [6.921, 6.599, 18.392], [3.422, 7.746, 18.16], [8.558, 7.595, 18.022], [7.002, 9.162, 23.163], [7.501, 9.172, 19.2], [3.22, 2.167, 21.777], [5.748, 9.161, 21.58], [9.583, 3.916, 22.055], [0.454, 0.415, 23.53], [8.591, 3.654, 15.958], [8.47, 9.165, 21.769], [4.471, 3.835, 19.91], [5.193, 8.864, 17.768], [4.332, 7.419, 22.068], [8.143, 6.878, 16.118], [8.15, 7.414, 23.586], [2.895, 3.916, 23.59], [4.408, 5.693, 18.073], [5.707, 3.918, 23.538], [1.851, 7.311, 19.534], [8.147, 3.916, 23.582], [1.745, 9.165, 23.163], [1.736, 0.454, 19.823], [0.453, 7.416, 23.53], [4.77, 7.574, 19.929], [1.997, 2.382, 17.904], [9.471, 5.588, 15.323], [1.748, 4.061, 19.788], [0.766, 2.117, 19.482], [0.496, 5.66, 21.574], [8.527, 4.402, 13.501], [1.746, 5.664, 23.162], [7.002, 5.666, 23.163], [9.725, 7.32, 19.795], [7.307, 1.694, 18.281], [0.193, 10.467, 14.854], [9.583, 0.417, 22.057], [3.218, 9.168, 21.777], [2.894, 0.416, 23.592], [3.218, 5.668, 21.776], [0.493, 2.164, 21.575], [8.149, 0.414, 23.585], [4.334, 0.417, 22.068], [9.7, 0.352, 19.958], [2.169, 5.91, 15.55], [0.878, 9.201, 19.47], [5.732, 5.596, 19.54], [4.334, 3.918, 22.066], [3.303, 4.151, 16.001], [5.655, 2.185, 19.294], [7.815, 9.392, 16.663], [0.495, 9.161, 21.575], [8.466, 2.165, 21.769], [1.747, 2.165, 23.162], [2.892, 7.416, 23.59], [0.534, 5.684, 19.339], [3.126, 1.457, 15.521], [5.871, 6.143, 16.32], [5.751, 9.163, 19.596], [1.73, 5.485, 17.573], [7.703, 3.274, 10.447], [6.055, 9.317, 16.263], [3.053, 6.834, 11.338], [4.292, 4.174, 12.889], [8.539, 2.821, 14.34], [5.047, 0.347, 19.821], [9.544, 5.478, 17.772], [10.168, 2.264, 13.647], [1.591, 0.486, 16.636], [5.71, 8.045, 14.998], [0.425, 6.969, 15.55], [0.393, 3.9, 12.903], [10.055, 9.195, 17.868], [9.33, 8.682, 14.908]]}, "structure_after_r2SCAN": {"cell_angstrom": [10.5, 10.5, 29.0], "elements": "O O Si O O O O O O O Si O O O Si Si O O Si Si O O Si Si O O Si O Si Si O Si Si Si Si Si O Si Si O Si O Si O O O O O Si O O O O O O Si O O O O O O O Si O O Si O O O O O O Hf Hf Hf O O O Hf O O O O O Hf O O O Hf Hf Hf O O O Hf O O O O O Hf O O O O O O O Hf O O O O Hf O Hf O O Hf Hf O O O Hf O O O O O Hf O Hf Hf Hf Hf O Hf O O O Hf O Hf O Ca Al O O Al O Ca Al O O O Ca O O Al O Ca", "tags": "101000101101001011110110100000111000111111111010111100001000001000010111221122212111221111121222212112122121221211111212211122222221111211122221111111111111111111", "positions_angstrom": [[8.809, 9.107, 10.236], [10.096, 2.97, 6.332], [3.253, 0.665, 12.268], [10.276, 7.886, 8.455], [8.275, 9.634, 7.811], [0.673, 5.413, 7.573], [7.604, 5.705, 11.12], [6.567, 9.819, 5.666], [0.967, 6.184, 9.993], [7.226, 1.512, 13.754], [7.968, 6.648, 6.68], [9.67, 1.712, 17.662], [10.433, 0.871, 7.876], [6.603, 4.826, 8.673], [5.082, 7.067, 13.595], [10.237, 1.318, 6.321], [5.622, 0.254, 15.461], [10.002, 10.252, 12.266], [9.821, 10.332, 10.65], [2.11, 5.492, 10.89], [8.426, 7.992, 5.825], [3.449, 2.027, 11.344], [3.879, 2.523, 15.758], [3.906, 7.888, 8.23], [5.136, 2.73, 14.672], [9.047, 0.356, 5.697], [1.273, 0.52, 8.707], [5.052, 3.951, 6.851], [8.095, 9.594, 6.198], [8.754, 8.41, 8.763], [3.836, 6.076, 13.915], [3.792, 8.233, 11.229], [3.115, 2.715, 9.894], [2.573, 0.771, 6.167], [4.541, 2.48, 7.302], [5.128, 10.182, 6.332], [3.106, 9.653, 11.675], [0.259, 0.669, 13.396], [7.768, 5.709, 12.722], [6.282, 5.918, 13.442], [6.722, 4.53, 10.283], [5.017, 7.994, 12.272], [5.708, 1.214, 14.209], [2.803, 4.302, 10.003], [1.833, 4.718, 12.299], [2.347, 10.496, 7.603], [4.672, 0.709, 13.051], [4.578, 6.407, 8.082], [9.238, 2.947, 10.161], [10.193, 3.592, 11.272], [5.366, 4.346, 11.064], [9.342, 1.313, 10.258], [7.896, 7.128, 8.25], [5.435, 1.147, 7.014], [3.135, 2.264, 6.506], [9.962, 4.317, 7.294], [8.845, 6.686, 13.414], [4.354, 2.448, 8.908], [2.32, 7.533, 7.992], [6.473, 6.124, 6.323], [8.878, 5.3, 6.57], [1.109, 0.936, 5.486], [4.217, 8.482, 9.699], [0.96, 6.769, 8.467], [9.624, 3.639, 8.74], [4.681, 8.892, 7.217], [5.628, 5.337, 7.474], [1.826, 1.908, 9.343], [3.78, 10.468, 5.408], [1.776, 0.995, 12.892], [4.471, 2.506, 17.318], [0.781, 10.071, 9.923], [5.532, 5.485, 21.34], [6.787, 1.983, 22.922], [8.426, -0.013, 18.03], [8.435, 3.35, 17.881], [8.255, 5.487, 21.527], [5.533, 1.984, 21.339], [5.495, 0.234, 23.296], [2.846, 3.874, 18.022], [5.493, 7.24, 23.296], [2.102, 9.132, 17.782], [9.521, 3.656, 19.591], [0.486, 4.446, 14.451], [0.24, 3.736, 23.288], [9.371, 7.236, 21.814], [3.118, 7.217, 16.047], [6.718, 3.827, 18.876], [6.733, 6.427, 18.181], [3.245, 7.585, 17.94], [8.354, 7.453, 17.832], [6.789, 8.982, 22.922], [7.31, 9.02, 18.98], [3.007, 1.986, 21.536], [5.535, 8.981, 21.338], [9.37, 3.736, 21.814], [0.241, 0.235, 23.289], [8.397, 3.499, 15.792], [8.257, 8.985, 21.528], [4.26, 3.667, 19.677], [5.015, 8.717, 17.572], [4.119, 7.238, 21.826], [7.983, 6.748, 15.928], [7.936, 7.234, 23.344], [2.682, 3.736, 23.348], [4.224, 5.525, 17.816], [5.494, 3.738, 23.297], [1.659, 7.13, 19.308], [7.934, 3.736, 23.34], [1.532, 8.984, 22.921], [1.529, 0.297, 19.573], [0.24, 7.235, 23.289], [4.583, 7.397, 19.699], [1.81, 2.232, 17.671], [9.329, 5.445, 15.211], [1.55, 3.902, 19.559], [0.566, 1.958, 19.242], [0.283, 5.48, 21.332], [8.331, 4.302, 13.4], [1.533, 5.483, 22.92], [6.788, 5.486, 22.921], [9.526, 7.138, 19.575], [7.117, 1.521, 18.094], [0.105, 10.38, 14.763], [9.37, 0.236, 21.816], [3.005, 8.988, 21.536], [2.681, 0.236, 23.351], [3.006, 5.487, 21.534], [0.28, 1.984, 21.334], [7.936, 0.234, 23.343], [4.121, 0.236, 21.827], [9.502, 0.174, 19.724], [2.026, 5.783, 15.338], [0.686, 9.026, 19.243], [5.521, 5.424, 19.301], [4.121, 3.738, 21.824], [3.165, 4.004, 15.755], [5.456, 2.014, 19.078], [7.656, 9.262, 16.453], [0.282, 8.981, 21.334], [8.253, 1.985, 21.527], [1.534, 1.985, 22.92], [2.679, 7.236, 23.349], [0.349, 5.517, 19.102], [3.008, 1.332, 15.266], [5.742, 5.963, 16.1], [5.561, 9.004, 19.372], [1.558, 5.326, 17.338], [7.669, 3.215, 10.412], [5.9, 9.191, 16.098], [2.994, 6.82, 11.28], [4.236, 4.065, 12.805], [8.396, 2.708, 14.17], [4.838, 0.175, 19.589], [9.374, 5.299, 17.541], [10.04, 2.17, 13.532], [1.536, 0.334, 16.47], [5.557, 7.933, 14.88], [0.289, 6.838, 15.368], [0.382, 3.767, 12.831], [9.872, 9.008, 17.65], [9.262, 8.553, 14.762]]}, "run_times": ["melt and quench of 2 cells with the learned potential PET-MAD, 64 runs (162 atoms): 1,917 to 4,628 s each on 4 vCPUs (AMD EPYC, Intel Xeon).", "r²SCAN relaxation, 128 runs (162 atoms): 103 to 1,247 s each on 16 vCPUs (AMD EPYC, Intel Xeon).", "HSE06 single point, 4 runs (162 atoms): 404 to 486 s each on 16 vCPUs (AMD EPYC)."]}